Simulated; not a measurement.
{"formula": "Na3Y3PaS8", "space_group": "R-3m", "property": "refractive index and optical absorption", "method": {"name": "r²SCAN by independent particles, moved to HSE06's gap, without excitons, local fields, phonons or spin–orbit coupling", "program": "dft", "known_error": "We have no test on magnets, and in our tests on 54 other crystals with direct gaps over 1.2 eV, it missed the refractive index measured below the gap by 3% on average."}, "notes": ["Spin–orbit coupling, which is left out, splits a partly filled f shell, and may change the gap and this spectrum markedly.", "The onsets share the error of HSE06's gap. We have no test on such magnets, and in our tests on four magnetic dioxides of actinides HSE06 missed the measured gap by 0.3 eV on average.", "The remaining notes are on the crystal's structure and ground state.", "Few compounds of Pa have been made, so a missing competing phase is likelier than usual.", "A partly filled 5f shell has several states in r²SCAN, and a calculation can end in one that is up to 0.1 eV per atom above the lowest, with another gap and another ranking of the magnetic orders.", "r²SCAN puts the filled 5f levels of protactinium too high and the empty ones too low, so the real gap may be much wider than r²SCAN's.", "With spin–orbit coupling a gap in r²SCAN is usually too narrow, so it needn't be nearer the real one than the gap without.", "r²SCAN can choose the wrong magnetic order, or give one to a crystal that really has none."], "caution": "Some of these results are doubtful; see the notes after them.", "structure": {"cell": {"a": 8.002, "c": 19.911}, "sites": [["Na", "9d", 0.5, 0, 0.5], ["Y", "9e", 0.5, 0, 0], ["Pa", "3a", 0, 0, 0], ["S", "6c", 0, 0, 0.2576], ["S", "18h", 0.1656, 0.8344, 0.0747]], "relaxed_in": "r²SCAN", "starting_structure": "a calculated one from the Alexandria database"}, "values": {"refractive_index_at_long_wavelengths": 2.16, "electronic_permittivity": 4.68, "refractive_index_at_589_nm": 2.18, "refractive_index_at_589_nm_by_polarisation": {"across c": 2.22, "along c": 2.1}, "birefringence_at_long_wavelengths": 0.155, "birefringence_at_589_nm": 0.121, "abbe_number": null, "onset_of_direct_absorption_at_1_per_μm_eV": 1.86, "onset_above_band_gap_eV": 0.12, "onset_of_direct_absorption_at_10_per_μm_eV": 4.61, "direct_absorption_at_589_nm_per_μm": 2.4, "efficiency_of_an_ideal_solar_cell_0.5_μm_thick_by_direct_absorption_percent": 19.4}, "ground_state": {"method": "r²SCAN", "program": "dft", "energy_above_hull_meV_per_atom": 20, "magnetic_order": "ferromagnetic", "kind_of_order_is_decided_in_this_method": false}, "notes_on_the_results": {"notes": ["Every transition is moved up by 1.24 eV, which makes the least direct gap 1.75 eV, as in HSE06. That is also its band gap, to within 0.02 eV.", "The transition across r²SCAN's least direct gap, at Γ, is weak: its Kane energy 2|p|²/m is 0.01 eV, as a mean over polarisations (0.00 across c and 0.04 along c). The first transition at that point whose mean Kane energy is 1 eV or more lies 2.79 eV higher.", "Some polarisation reaches 1 per μm at 1.86 eV, and at 1.95 eV all of them do, a spread of 0.09 eV. By axis, it is first reached at 1.86 eV across c and 1.95 eV along c.", "Up to 9 eV, the mean ε₂, smoothed by 0.1 eV, has peaks of 0.52 at 2.0 eV, 0.33 at 3.1 eV, 6.8 at 5.3 eV and 7.6 at 8.2 eV.", "Light of 589 nm lies above the direct gap, so the index there is the real part of a complex one, which we haven't tested and which can change fast with the wavelength. The mean index doesn't rise from 656 nm to 486, where it is 2.31 and 2.27, so it has no Abbe number.", "Sunlight (AM1.5G) offers 21.4 mA/cm² above the band gap of 1.74 eV, of which a film 500 nm thick on a mirror, with no reflection at its front, absorbs 14.7. With only the radiative loss of a perfect absorber with that gap, a film's efficiency would be 19.4%. That is as uncertain as the absorption near the edge.", "The shift exceeds the gap that it corrects, so the strength of the absorption near the edge is uncertain. Where that absorption is strong, the index is uncertain too, even at long wavelengths. In a magnet one shift for all transitions is crude, and those within an ion's own shell, which colour many such crystals, are missing. With Pa, spin–orbit coupling could lower the edge by anything from almost nothing to about 1.2 eV, and no value from this spectrum is corrected for that. If p, d or f levels of Pa form a band edge, spin–orbit coupling mixes them, which can brighten a weak or forbidden transition, though not one that parity forbids, and can shrink the spread between polarisations. r²SCAN misplaces the f levels of Pa, so the transitions from or to them are unreliable.", "The remaining notes are on the crystal's structure and ground state.", "The ground state's moments on protactinium are the spins alone, without the orbital moments that spin–orbit coupling brings. The real moments on protactinium, and their order, may be quite different, or they may vanish.", "The magnetic order is undecided, since the lowest states are too close to rank with confidence. The spins lie 8.0 Å or more apart and hardly couple, so they would be paramagnetic at all but the lowest temperatures.", "The gap depends on the order: in r²SCAN and on the same k-points, another state, with opposed spins and no net moment, has a gap that is 0.07 eV wider."]}, "run_times": {"this_property": ["HSE06 single point with band energies, 2 runs (15 atoms, 3×3×3 k-mesh, bands at 4 k-points, spin-polarised): 2.7 to 2.8 min each on 16 vCPUs (Intel Xeon).", "PBEsol+U single point, 6 runs (15 atoms, 2×2×2 k-mesh, spin-polarised): 10 s to 4.1 min each on 4 vCPUs (Intel Xeon), summing to 12 min.", "PBEsol+U search for the lowest filling of the orbitals (15 atoms, 2×2×2 k-mesh, spin-polarised, light settings): 30 s on 4 vCPUs (Intel Xeon).", "r²SCAN single point with independent-particle optics, 2 runs (15 atoms, 128 k-points, spin-polarised): 23 s (1 k-point for the optics, 50 empty bands) and 2.8 min (95 empty bands, k·p interpolation between the k-points) on 16 vCPUs.", "Together these used 3.1 vCPU-hours."]}}